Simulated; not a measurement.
{"formula": "CaS", "space_group": "Fm-3m", "property": "the electronic and static permittivities, Born charges and optical vibrations at Γ", "method": {"name": "the dielectric response, starting from the crystal as relaxed in B3LYP", "program": "our DFT code", "run_in": "B3LYP", "as_run": ["Our DFT code calculated the response to a field and the vibrations at Γ by perturbation theory in B3LYP, for the relaxed crystal."], "by_quantity": ["birefringence: B3LYP, of the electrons alone, at long wavelengths; in size", "refractive index: B3LYP, of the electrons alone, at long wavelengths"], "in_general": "Perturbation theory gives the electronic permittivity and, except in most magnets, the Born charges. Where it can't take the ground state's functional, another stands in. Harmonic vibrations give the ions' part. Against measurements, r²SCAN's electronic permittivity was typically 5% off (HSE06's 2%), at worst 31% high or 66% low, and the top frequency 3%. Across 120 crystals, r²SCAN's static permittivity was typically 4% off below 20, and 21% above. Our DFT code gives the electrons' response and force constants. A repeat uses VASP. Our own scripts take slopes where runs give only forces or Berry phases, impose symmetry and sum rules, find the modes, and apply Gonze and Lee's formulas."}, "notes": ["Our DFT code calculated the response to a field and the vibrations at Γ by perturbation theory in B3LYP, for the relaxed crystal."], "structure": {"cell": {"a": 5.756}, "sites": [["Ca", "4a", 0, 0, 0], ["S", "4b", 0.5, 0.5, 0.5]], "relaxed_in": "B3LYP", "starting_structure": "a measured one from the Crystallography Open Database"}, "values": {"electronic_permittivity": 4.35, "static_permittivity": 11.6, "refractive_index": 2.086, "birefringence": 0, "lowest_optical_vibration_at_Γ_in_cm⁻¹": 210, "highest_vibration_at_Γ_without_the_longitudinal_shift_in_cm⁻¹": 210, "highest_vibration_at_Γ_with_the_longitudinal_shift_in_cm⁻¹": 342}, "notes_on_the_results": {"notes": ["Electronic permittivity ε∞, with the ions held: 4.35. Well below the gap and above the vibrations, the mean gives a refractive index of 2.086.", "Born charges in e, as means over directions: Ca +2.34, S −2.34.", "Static permittivity, with the ions free and the cell held: 11.6. The ions' part comes from the vibration at 210 cm⁻¹, whose kinetic energy is 56% S and 44% Ca.", "Optical vibrations at Γ, without the longitudinal shift, in cm⁻¹: 210* (×3). Those marked * are infrared-active. With the field that a long polar wave brings, the highest frequency in any direction is 342 cm⁻¹."]}, "run_times": {"this_calculation": ["Our DFT code, B3LYP DFPT Γ-point phonons with their ground state (2 atoms, 6×6×6 k-mesh): 24 s on 16 vCPUs (AMD EPYC).", "Our DFT code, B3LYP single point (2 atoms, 4×4×4 k-mesh): 5 s on 16 vCPUs (Intel Xeon).", "Our DFT code, B3LYP DFPT permittivity and Born charges with their ground state, 2 runs (2 atoms): 8 s (4×4×4 k-mesh) and 11 s (6×6×6 k-mesh) on 16 vCPUs (Intel Xeon).", "Together these used 13 vCPU-minutes."]}}